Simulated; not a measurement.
{"formula": "SnNb(PO4)2", "space_group": "C2/m", "property": "Mössbauer parameters", "of": {"nucleus": "119Sn"}, "method": {"name": "r²SCAN", "program": "dft", "known_error": "In our tests its isomer shifts missed 27 measured ones by 0.12 mm/s on average, and its splittings were typically a quarter off, and too large for tin(II)."}, "notes": ["The parameters are for atoms at rest. Velocities are for the γ ray of 23.87 keV. The splitting has the sign of eQVzz, for the excited level's tabulated quadrupole moment Q of −132 mb (Stone, IAEA, INDC(NDS)-0833, 2021).", "The hyperfine field rests on the calculated magnetic order, leaves out its orbital and dipolar parts, and isn't given as a value. At Sb in Pd₂MnSb it was 15% too large (Phys. Rev. C 13, OSTI 7362589).", "The isomer shift is against CaSnO₃ or SnO₂, from the density at the nucleus by a straight line that is fitted to the measured shifts of 27 sites. How well it ranks similar crystals hasn't been tested.", "Spin–orbit coupling is left out, which can move the gradients at and beside Sn. In our tests it moved some heavy elements' by next to nothing, and Bi's in Bi₂Se₃ by over half.", "The gradients are those of the magnetic state, whose order, uneven filling of the orbitals or slight distortion can give a site a gradient or an asymmetry that the structure's symmetry forbids.", "Where the asymmetry is near 1, the signs and Vzz's axis say little.", "The remaining notes are on the crystal's structure and ground state.", "r²SCAN can choose the wrong magnetic order, or give one to a crystal that really has none."], "caution": "The crystal's structure or ground state is in some doubt; see the notes after the results.", "values": {"sites": {"Sn": {"isomer_shift_mm_per_s": 4.61, "quadrupole_splitting_mm_per_s": 0.7, "Vzz_1e21_V_per_m2": 7.39, "asymmetry": 0.97, "contact_hyperfine_field_T": null}}}, "structure": {"cell": {"a": 8.227, "b": 5.318, "c": 7.511, "beta": 92.32}, "sites": [["Sn", "2a", 0, 0, 0], ["Nb", "2c", 0, 0, 0.5], ["P", "4i", 0.3596, 0, 0.7271], ["O", "4i", 0.2317, 0, 0.5692], ["O", "4i", 0.2869, 0, 0.9075], ["O", "8j", 0.0358, 0.2601, 0.2956]], "relaxed_in": "r²SCAN", "starting_structure": "a calculated one from the Alexandria database"}, "ground_state": {"method": "r²SCAN", "program": "dft", "energy_above_hull_meV_per_atom": 83, "magnetic_order": "antiferromagnetic"}, "notes_on_the_results": {"notes": ["At Sn the asymmetry is so near 1 that the quadrupole splitting and Vzz have no sign.", "At Sn the calculation gives a contact hyperfine field of zero.", "By Löwdin's projections, Sn's valence shell holds 1.95 s and 0.92 p electrons, of which the p orbital along the axis of Vzz holds 0.36 electrons, and the two across it 0.28 each on average. These counts move charge from anions to cations, so they compare only between sites with like neighbours, and to about 0.03 electron. In our tests an imbalance of under 0.2 electron followed the gradient poorly. In a few test crystals an s electron was worth about +3.6 mm/s of shift, and a p electron −0.4.", "The remaining notes are on the crystal's structure and ground state.", "Without a U, the gap in r²SCAN of a compound with moments on an open d shell can be several times too narrow."]}, "run_times": {"this_property": ["r²SCAN single point with electric field gradients (24 atoms, 128 k-points, spin-polarised): 36 s on 16 vCPUs (AMD EPYC).", "r²SCAN single point (24 atoms, 128 k-points, spin-polarised): 66 s on 16 vCPUs (AMD EPYC).", "Together these used 27 vCPU-minutes."]}}